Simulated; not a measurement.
{"property": "core-level binding energies and their shifts (XPS)", "surface": "Si(100)-(2×1), with one Cl on each dimer atom", "species": "BuNH2 (butylamine), adsorbed whole. Its N is bonded to 1 Si of the surface. It donates 1 hydrogen bond.", "structure_from": "r²SCAN+rVV10 in our DFT code relaxed it, after a search with a learned potential. It's the lowest structure found in which the adsorbate stays whole, and its reactions, which may lead lower, weren't searched for. In that functional it lies at -0.55 eV from the clean slab and the free adsorbate.", "series": ["Core levels after adsorption of ammonia and the primary amines, RNH2, on Si(100)-(2×1), with one Cl on each dimer atom, changing the group R", "Core levels after adsorption of butyl compounds, BuX, on Si(100)-(2×1), with one Cl on each dimer atom, changing the head group X", "Core levels after adsorption of BuNH2 on Si(100), changing how the surface is ended"], "slab": "The slab was cut from the bulk crystal, with 7 atomic layers and an H-capped back. The lowest 2 layers and their H are held. Here its cell has 56 Si, 27 H, 8 Cl, 4 C and N in all, on 1.18 nm², which makes 0.85 of the added species per nm².", "definition": "A binding energy is the energy that takes one electron out of that atom's core shell, with the other electrons relaxed and the nuclei held, as in the main line of an X-ray photoelectron spectrum (XPS). It counts from the clean face's vacuum level, with the substrate's own lines held where they are on the clean face, as spectra are aligned in practice. A measured spectrum counts from the sample's Fermi level, and so lies several eV lower, so it's the distances between the lines here, the substrate's included, that compare with one. A shift is this line less the other, so that a positive one is a higher binding energy. Its initial-state part is the change in the depth of the shell's Kohn–Sham level without a hole, and its final-state part is the rest, which is negative where the hole is better screened. Satellites, multiplets and vibrations are left out.", "method": "Plane-wave PAW DFT in VASP 6.6.1, in r²SCAN, HSE06 and PBEsol, all on that one structure, with a cutoff of 450 eV, real-space projectors, Gaussian smearing of 0.05 eV, a shifted 2×2 mesh, and the Coulomb kernel cut off across the vacuum. The PAW files are Si_GW, H, Cl_GW, C and N_GW. Each energy is the difference of two self-consistent total energies, with and without the hole (ΔSCF). The hole is spherical and has no spin, and the rest of the core is frozen. The runs have no spin. The electron leaves the slab. Our own classical correction turns the thin slab, with a hole in every cell, into a thick solid with one hole. It treats the hole as a charge in a layered dielectric (after Komsa and Pasquarello, Phys. Rev. Lett. 110, 095505, 2013), whose permittivity is the slab's own answer to a field in r²SCAN. With a hole the bands' fillings are held, with few or no empty bands, so VASP's warnings of too few bands and of their order are expected. The energy is minimised until a step gains under 3 meV, or for at most 16 steps (twice, if those still gain over 30), in PBEsol from the ground state's orbitals, and then in each other functional from the last one's. That aims at the state which grows out of the ground state, though where the hole pulls an empty level down, electrons can drift into it. HSE06 took one point of that mesh, plus r²SCAN's change from there to the whole mesh. Charges are Bader's, from critic2, and count the hole's own. They're only a rough guide to a shift, since a hole makes its atom's basin swell, and the border between two atoms of one element moves easily. So a species' gain of Bader electrons overstates what the hole draws from the slab, most of all where its atom is bonded to the surface. A bond here is a distance within about 0.4 Å of the sum of two covalent radii.", "scale": "The calculation gives only differences, so each functional is made to match one measured line of each element, which no shift depends on: N 1s at 405.52 eV in NH3 gas (as given by Jana and Herbert, 2023); C 1s at 290.84 eV in CH4 gas (as given by Wang and Chong, 2025); Si 2p3/2 at 107.1 eV in SiH4 gas (our estimate from the 107.3 eV that Ozaki et al., 2016 give for Si 2p, which we take for the doublet's centre).", "known_errors": "Our lab check was on bare and ended faces of Si, Ge, diamond and SiC, small organic molecules on Si and Ge, and bare III–V faces. r²SCAN missed 31 measured shifts between two lines of one element in one sample by 0.12 eV on average, or 25% of their mean size (HSE06 by 0.12 eV and PBEsol by 0.14 eV), and by 0.6 at most, and had the right sign in 24 of the 25 of 0.2 eV or more. It missed 6 distances between lines of unlike elements by 0.17 eV on average, or 0.06% (HSE06 by 0.16 eV and PBEsol by 0.24 eV), and by 0.3 at most. In a change of those from one species or surface to another it missed by 0.23 eV, or 25% of the changes' mean size. That met our own marks. On the molecules by which we chose the PAW files, r²SCAN's shifts differed on average from those of all-electron PySCF, whose whole core relaxes, by 0.04 eV for N (1%; 8 molecules; 0.02 eV in the final-state part alone), 0.05 eV for C (1%; 10 molecules; 0.03 eV in the final-state part alone) and 0.18 eV for Si (7%; 6 molecules; 0.11 eV in the final-state part alone). In tests on a few insulators and semiconductors, a line moved by 0.03 eV on average and 0.16 at most with the holes twice as far apart, at the same coverage (21 holes, in PBEsol); by 0.03 eV on average and 0.10 at most with a thicker slab (9 holes, in PBEsol); by 0.01 eV on average and 0.08 at most with a finer k-mesh (15 holes, in PBEsol); by 0.03 eV on average and 0.13 at most with a cutoff of 600 eV and exact projectors (9 holes, in r²SCAN). No shift of a surface species from a free molecule was checked against measurements, and such a one also has the error of the face's vacuum level. The lines are for this coverage, and include the field of the species in the other cells. In three PBEsol tests outside metals, a quarter of the coverage moved a line by 0.14 to 0.37 eV, or 14 to 27% of the species' change to the vacuum level. A line also depends on its structure: bonds 0.02 Å shorter moved one molecule's Hf 4f by 0.22 eV.", "substrate": {"about": "Its own lines are of a hole on one atom near the clean slab's middle, which is only 6 Å under its outermost atoms, moved by their initial-state shifts to the mean of that element's atoms there.", "binding_energy_eV": {"Si 2p3/2": {"r²SCAN": 104.93, "HSE06": 105.07, "PBEsol": 105.01}}, "standard_deviation_of_those_atoms'_levels_in_r²SCAN_eV": {"Si": 0.14}, "electronic_permittivity_in_the_slab's_middle_in_r²SCAN": 11.4, "change_of_the_vacuum_level_from_the_clean_face's_in_r²SCAN_eV": -0.99}, "lines": [{"line": "N 1s", "atom": "N1", "which_is": "N in BuNH2, bonded to 2 H and C, and to Si of the surface", "atoms_like_it_with_itself": 1, "bond_lengths_ang": {"H": [1.02, 1.02], "C": [1.5], "surface Si": [1.95]}, "hydrogen_bonds": ["donated to Cl, 2.48 Å from the H"], "height_over_the_clean_face's_outermost_heavy_atom_ang": 0.0, "binding_energy_eV": {"r²SCAN": 406.21, "HSE06": 406.3, "PBEsol": 406.1}, "shifts": [{"from": "free BuNH2's N bonded to 2 H and C", "eV": {"r²SCAN": 1.46, "HSE06": 1.51, "PBEsol": 1.31}, "initial-state_part_in_r²SCAN_eV": 3.98, "final-state_part_in_r²SCAN_eV": -2.52}], "in_r²SCAN": {"bader_charge_without_and_with_the_hole_e": [-1.44, -1.4], "species'_gain_of_bader_electrons_with_the_hole": 0.22, "correction_for_the_hole's_images_already_included_eV": 2.87}}, {"line": "C 1s", "atom": "C2", "which_is": "C in BuNH2, bonded to 2 H, N and C", "atoms_like_it_with_itself": 1, "bond_lengths_ang": {"H": [1.09, 1.09], "N": [1.5], "C": [1.52]}, "height_over_the_clean_face's_outermost_heavy_atom_ang": 1.0, "binding_energy_eV": {"r²SCAN": 291.61, "HSE06": 291.68, "PBEsol": 291.51}, "shifts": [{"from": "free BuNH2's C bonded to 2 H, N and C", "eV": {"r²SCAN": 0.34, "HSE06": 0.39, "PBEsol": 0.21}, "initial-state_part_in_r²SCAN_eV": 2.08, "final-state_part_in_r²SCAN_eV": -1.74}], "in_r²SCAN": {"bader_charge_without_and_with_the_hole_e": [0.29, -0.81], "species'_gain_of_bader_electrons_with_the_hole": 0.16, "correction_for_the_hole's_images_already_included_eV": 3.07}}, {"line": "C 1s", "atom": "C3", "which_is": "C in BuNH2, bonded to 2 H and 2 C", "atoms_like_it_with_itself": 2, "bond_lengths_ang": {"H": [1.09, 1.1], "C": [1.52, 1.53]}, "height_over_the_clean_face's_outermost_heavy_atom_ang": 3.4, "binding_energy_eV": {"r²SCAN": 290.83, "HSE06": 290.86, "PBEsol": 290.81}, "shifts": [{"from": "free BuNH2's C bonded to 2 H and 2 C (the one at 290.58 eV in r²SCAN, 1.52 and 1.52 Å from its heavy neighbours)", "eV": {"PBEsol": 0.17}, "initial-state_part_in_r²SCAN_eV": 1.3, "final-state_part_in_r²SCAN_eV": -1.04}], "in_r²SCAN": {"bader_charge_without_and_with_the_hole_e": [0.03, -1.05], "species'_gain_of_bader_electrons_with_the_hole": 0.09, "range_of_the_like_atoms'_initial-state_shifts_from_this_one_eV": [0.0, 0.27], "correction_for_the_hole's_images_already_included_eV": 3.57}}, {"line": "C 1s", "atom": "C4", "which_is": "C in BuNH2, bonded to 3 H and C", "atoms_like_it_with_itself": 1, "bond_lengths_ang": {"H": [1.09, 1.09, 1.09], "C": [1.52]}, "height_over_the_clean_face's_outermost_heavy_atom_ang": 3.2, "binding_energy_eV": {"r²SCAN": 290.44, "HSE06": 290.46, "PBEsol": 290.38}, "shifts": [{"from": "free BuNH2's C bonded to 3 H and C", "eV": {"r²SCAN": -0.11, "HSE06": -0.11, "PBEsol": -0.2}, "initial-state_part_in_r²SCAN_eV": 1.01, "final-state_part_in_r²SCAN_eV": -1.12}], "in_r²SCAN": {"bader_charge_without_and_with_the_hole_e": [0.0, -1.08], "species'_gain_of_bader_electrons_with_the_hole": 0.08, "correction_for_the_hole's_images_already_included_eV": 3.53}}, {"line": "Si 2p3/2", "atom": "Si5", "which_is": "surface Si bonded to Cl and 3 Si, and to N of the species", "atoms_like_it_with_itself": 1, "bond_lengths_ang": {"Cl": [2.3], "Si": [2.35, 2.38, 2.51], "species N": [1.95]}, "height_over_the_clean_face's_outermost_heavy_atom_ang": -1.8, "binding_energy_eV": {"r²SCAN": 106.17, "HSE06": 106.36, "PBEsol": 106.13}, "shifts": [{"from": "the substrate's own line", "eV": {"r²SCAN": 1.24, "HSE06": 1.29, "PBEsol": 1.12}, "initial-state_part_in_r²SCAN_eV": 1.05, "final-state_part_in_r²SCAN_eV": 0.19}], "in_r²SCAN": {"bader_charge_without_and_with_the_hole_e": [0.99, -0.17], "correction_for_the_hole's_images_already_included_eV": 2.58}}], "agreement_of_the_functionals": {"shifts_whose_sign_they_agree_on": 5, "shifts_whose_sign_they_disagree_on": 0, "their_mean_span": "0.15 eV, or 22% of the shifts' mean size"}, "clean_face's_top_atoms'_binding_energies_in_r²SCAN_eV": ["Si bonded to Cl and 3 Si, 1.9 Å deep: 105.80", "Si bonded to 4 Si, 3.2 Å deep: 104.85"], "structure": {"about": "In Å, with z along the outward normal. The atoms with lines are numbered, and the rest of the species and the slab's nearest atoms follow.", "cell_ang": [[10.872, 0.0, 0.0], [0.0, 10.872, 0.0], [0.0, 0.0, 26.0]], "atoms": ["N1 0.00 0.00 0.00", "C2 -0.80 -0.81 0.97", "C3 -1.44 -1.11 3.39", "C4 -2.95 -1.13 3.14", "Si5 -0.16 -0.51 -1.87", "C -0.67 -0.27 2.38", "H -3.35 -0.12 3.06", "H -3.20 -1.66 2.22", "H -3.47 -1.63 3.96", "H -1.24 -0.70 4.39", "H -1.05 -2.13 3.39", "H 0.39 -0.25 2.65", "H -1.03 0.76 2.40", "H -0.45 -1.84 0.89", "H -1.84 -0.78 0.62", "H -0.28 0.98 0.12", "H 0.99 -0.06 0.25", "Cl 1.26 -2.18 -1.18", "Si 1.49 0.47 -3.23", "Si -1.21 -2.22 -3.18", "Cl -2.58 1.86 -0.15", "Si -1.98 1.21 -2.06", "Cl 2.93 1.70 -0.08", "Cl -2.53 -3.74 -0.07", "Cl -5.15 -0.97 -0.04", "Cl 0.24 4.34 -0.03", "Si 2.44 2.25 -2.04"]}, "run_times": ["the ground state of a slab in VASP, in PBEsol and then r²SCAN, with its answer to a field (96 atoms): 521 s on 16 vCPUs (AMD EPYC).", "the ground state of a slab in VASP, in PBEsol and then r²SCAN and then HSE06 (96 atoms): 785 s on 16 vCPUs (AMD EPYC).", "a core hole of a slab in VASP, in PBEsol and then r²SCAN, 5 runs (96 atoms): 228 to 332 s each on 16 vCPUs (AMD EPYC, Intel Xeon).", "a core hole of a slab in VASP, in PBEsol and then r²SCAN and then HSE06, 5 runs (96 atoms): 359 to 458 s each on 16 vCPUs (AMD EPYC, Intel Xeon)."]}